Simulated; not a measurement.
{"formula": "Sc4GaTeSe2", "space_group": "P2/m", "property": "orbital make-up of the electronic states", "method": {"name": "r²SCAN, with Löwdin's projections of the states", "program": "our DFT code", "known_error": "In our tests on 61 crystals, our DFT code and VASP agreed within 0.05 eV on a centre and 1 point on a share nine times in ten, but another choice of orbitals often changes a share by 10 to 60% of itself, and typically moves a centre by 0.1 eV, or by 0.3 for an early metal's d and 0.7 for a metal's p."}, "notes": ["Our DFT code projects the states on free atoms' orbitals, made orthogonal by Löwdin's method, and our own script averages over energy, so counts and shares are approximate.", "A shell's centre is the mean energy of the middle 80% of its filled states, over all its element's atoms, and its marks are the means around their 10% and 90% points. Its count includes its share of the bonds, so a formally empty shell has one too.", "Energies are from the Fermi level, and states are counted down to −17 eV. A shell may have gaps between its marks, so its centre is a mean and needn't be a level. Weight in a distant band can pull a mark far out, and the centre too.", "Densities of states are of both spins, and are converged to about 5%, except beside narrow peaks and in dips. Those at the Fermi level are averaged over about 0.1 eV, so beside a steep edge they take in its tail.", "The rest of the states lies in shells that aren't named, such as most elements' outer s, or in no orbital, as between the atoms. Most metals' empty p shells aren't projected on, so their neighbours' counts and shares take in part of that weight.", "The d shell of Sc is wide enough to take in part of the neighbours' states, so its weight in the filled states and at the Fermi level can be too high.", "These states are calculated without spin–orbit coupling, which would split Se 4p and Te 5p."], "values": {"filled_shells": {"Sc 3d": {"electrons_per_atom": 1.9, "centre_eV": -2.63, "lower_mark_eV": -7.3, "upper_mark_eV": -0.4}, "Ga 4s": {"electrons_per_atom": 1.3, "centre_eV": -6.24, "lower_mark_eV": -7.2, "upper_mark_eV": -4.6}, "Ga 4p": {"electrons_per_atom": 2.7, "centre_eV": -1.49, "lower_mark_eV": -4.7, "upper_mark_eV": -0.6}, "Te 5s": {"electrons_per_atom": 1.7, "centre_eV": -12.72, "lower_mark_eV": -13.0, "upper_mark_eV": -11.7}, "Te 5p": {"electrons_per_atom": 4.6, "centre_eV": -4.29, "lower_mark_eV": -5.9, "upper_mark_eV": -2.9}, "Se 4p": {"electrons_per_atom": 4.8, "centre_eV": -4.76, "lower_mark_eV": -6.1, "upper_mark_eV": -3.5}}, "states_at_the_fermi_level_per_eV_per_atom": 0.43, "mean_states_per_eV_per_atom_in_ranges_from_the_fermi_level": {"−1.5 to 0 eV": 0.49, "−0.3 to 0 eV": 0.36, "0 to 0.3 eV": 0.42, "0 to 1.5 eV": 0.83}, "shares_at_the_fermi_level_percent": {"Sc 3d": 79, "Ga 4p": 10, "Se 4p": 3, "Te 5p": 2, "the rest": 5}, "states_at_the_fermi_level_per_eV_per_atom_of_its_element": {"Sc 3d": 0.67, "Ga 4s": 0.003, "Ga 4p": 0.35, "Te 5s": 0.003, "Te 5p": 0.066, "Se 4p": 0.057}}, "structure": {"cell": {"a": 6.88, "b": 3.908, "c": 6.91, "beta": 108.95}, "sites": [["Sc", "2m", 0.2562, 0, 0.7759], ["Sc", "2n", 0.2463, 0.5, 0.2348], ["Ga", "1a", 0, 0, 0], ["Te", "1f", 0, 0.5, 0.5], ["Se", "1e", 0.5, 0.5, 0], ["Se", "1g", 0.5, 0, 0.5]], "relaxed_in": "r²SCAN", "starting_structure": "a calculated one from the Alexandria database"}, "ground_state": {"method": "r²SCAN", "program": "our DFT code", "energy_above_hull_meV_per_atom": 66, "magnetic_order": "none"}, "notes_on_the_results": {"notes": ["Within 1.5 eV of the Fermi level the density of states, per eV and atom and averaged over about 0.1 eV, is highest (1.80) at the upper end of that range. Within 1.5 eV of the Fermi level it is lowest (0.26) at −0.35 eV."]}, "run_times": {"this_property": ["Our DFT code, r²SCAN single point with density of states (8 atoms, 324 k-points, 1,700-point k-mesh for the density of states): 31 s on 16 vCPUs (AMD EPYC)."]}}